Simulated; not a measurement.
{"formula": "Pb3GeBr6Cl2", "space_group": "C2/m", "property": "electric field gradients and quadrupole couplings", "method": {"name": "r²SCAN+rVV10", "program": "dft", "known_error": "In our tests on 74 crystals, 83 quadrupole couplings of various elements lay typically 10% from the measured ones, and within 25% four times in five, though small ones can be far off."}, "notes": ["The gradients are for atoms at rest. Vzz is the tensor's principal value of largest size. A coupling is the size of eQVzz/h, for the isotope's tabulated quadrupole moment Q (Stone, IAEA, INDC(NDS)-0833, 2021). A site's number counts its element's sites in the structure's order.", "Spin–orbit coupling is left out, which can move the gradients at and beside Pb. In our tests it moved some heavy elements' by next to nothing, and Bi's in Bi₂Se₃ by over half.", "We haven't compared a gradient at Pb1 and Pb2 with measurement, so the known error doesn't cover it.", "The remaining notes are on the crystal's structure and ground state.", "Without spin–orbit coupling, the gap in r²SCAN+rVV10 of a halide of Tl or Pb is typically about 10% too narrow.", "With spin–orbit coupling a gap in r²SCAN+rVV10 is usually too narrow, so it needn't be nearer the real one than the gap without."], "caution": "Some of these results are doubtful; see the notes after them.", "values": {"sites": {"Pb1": {"Vzz_1e21_V_per_m2": 4.7, "asymmetry": 0.82}, "Pb2": {"Vzz_1e21_V_per_m2": -7.98, "asymmetry": 0.98}, "Ge": {"Vzz_1e21_V_per_m2": -0.61, "asymmetry": 0.9, "isotope": "73Ge", "quadrupole_coupling_size_MHz": 2.89, "highest_NQR_line_MHz": 0.448}, "Br1": {"Vzz_1e21_V_per_m2": 5.01, "asymmetry": 0.01, "isotope": "79Br", "quadrupole_coupling_size_MHz": 37.4, "highest_NQR_line_MHz": 18.7}, "Br2": {"Vzz_1e21_V_per_m2": -19.7, "asymmetry": 0.76, "isotope": "79Br", "quadrupole_coupling_size_MHz": 147, "highest_NQR_line_MHz": 80.5}, "Cl": {"Vzz_1e21_V_per_m2": -7.24, "asymmetry": 0.76, "Vzz_axis": "at 78° to its shortest bond (to Pb)", "isotope": "35Cl", "quadrupole_coupling_size_MHz": 14.3, "highest_NQR_line_MHz": 7.8}}}, "structure": {"cell": {"a": 14.52, "b": 8.512, "c": 6.453, "beta": 92.6}, "sites": [["Pb", "2a", 0, 0, 0], ["Pb", "4f", 0.25, 0.25, 0.5], ["Ge", "2d", 0, 0.5, 0.5], ["Br", "4i", 0.3481, 0, 0.7582], ["Br", "8j", 0.0809, 0.2638, 0.7528], ["Cl", "4i", 0.1714, 0, 0.2441]], "relaxed_in": "r²SCAN+rVV10", "starting_structure": "a calculated one from the Alexandria database"}, "ground_state": {"method": "r²SCAN+rVV10", "program": "dft", "energy_above_hull_meV_per_atom": 68, "magnetic_order": "none"}, "notes_on_the_results": {"notes": ["By Löwdin's projections, Cl's p orbital along the axis of Vzz holds 1.93 electrons, and the two across it 1.77 each on average. These counts move charge from anions to cations, so they compare only between sites with like neighbours, and to about 0.03 electron. In our tests an imbalance of under 0.2 electron followed the gradient poorly.", "Where the asymmetry is near 1, Vzz's sign and axis say little."]}, "run_times": {"this_property": ["r²SCAN+rVV10 single point with electric field gradients (12 atoms, 96 k-points): 16 s on 16 vCPUs (Intel Xeon).", "r²SCAN+rVV10 single point (12 atoms, 96 k-points): 14 s on 16 vCPUs (Intel Xeon).", "Together these used 8.0 vCPU-minutes."]}}